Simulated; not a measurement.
{"series": "Defects between the atoms in monoclinic HfO2, at a charge of +1, as scatterers of heat", "what_changes": "the guest", "about": "These values are gathered from the members' own records, and the series may have further members that aren't given here. A pair of members is compared in the methods that have both. The methods disagree on it if two put it in opposite orders, each by more than any stated margin, and it's otherwise too close to tell if one is within that margin. Signs are counted likewise. A percentage is null where the mean size is within the margin. Agreement between methods doesn't show that they're right.", "quantities": [{"quantity": "the thermal resistivity that 1e20 defects per cm³ add at 300 K, in m K/kW", "methods_and_checks": ["Each value is from VASP's force constants in that method, our T-matrix for one defect, and phono3py's Boltzmann equation, with our own sum over the three lowest branches. HSE06 and PBEsol take part of their force constants from r²SCAN, so the three aren't independent. Scattering by free carriers is left out, and for dopants that give them the measured added resistivity is typically four times r²SCAN's. For other impurities r²SCAN's is typically off by a factor of 1.6, either way. Both missed our pass mark of 1.5. Defects nearly always lower the conductivity, so the tally of signs says little here."], "members": [{"member": "H", "r²SCAN": 3.52, "HSE06": 3.52, "PBEsol": 3.66}, {"member": "Li", "note": "It's rough in HSE06, for a reason that its own record gives.", "r²SCAN": 7.04, "HSE06": 7.95, "PBEsol": 6.85}, {"member": "Cu", "note": "It's rough in HSE06, for a reason that its own record gives.", "r²SCAN": 11.5, "HSE06": 12.2, "PBEsol": 11.6}], "agreement": {"all methods": {"on_each_member's_sign": {"agree": 3, "disagree": 0}, "on_each_pair's_order": {"agree": 3, "disagree": 0}}, "HSE06 against r²SCAN": {"on_each_member's_sign": {"agree": 3, "disagree": 0}, "on_each_pair's_order": {"agree": 3, "disagree": 0}, "mean_difference": 0.537, "mean_absolute_difference_as_percent_of_the_mean_size": 7.3, "mean_absolute_difference_in_changes_between_members_as_percent_of_their_mean_size": 11.4}, "PBEsol against r²SCAN": {"on_each_member's_sign": {"agree": 3, "disagree": 0}, "on_each_pair's_order": {"agree": 3, "disagree": 0}, "mean_difference": 0.0167, "mean_absolute_difference_as_percent_of_the_mean_size": 1.9, "mean_absolute_difference_in_changes_between_members_as_percent_of_their_mean_size": 4.1}}}, {"quantity": "the fall in the conductivity, as a mean over directions, at 300 K with 1e20 defects per cm³, in per cent", "methods_and_checks": ["Each value is from VASP's force constants in that method, our T-matrix for one defect, and phono3py's Boltzmann equation, with our own sum over the three lowest branches. HSE06 and PBEsol take part of their force constants from r²SCAN, so the three aren't independent. Scattering by free carriers is left out, and for dopants that give them the measured added resistivity is typically four times r²SCAN's. For other impurities r²SCAN's is typically off by a factor of 1.6, either way. Both missed our pass mark of 1.5. Defects nearly always lower the conductivity, so the tally of signs says little here."], "members": [{"member": "H", "r²SCAN": 4.4, "HSE06": 4.4, "PBEsol": 4.6}, {"member": "Li", "note": "It's rough in HSE06, for a reason that its own record gives.", "r²SCAN": 8.4, "HSE06": 9.4, "PBEsol": 8.3}, {"member": "Cu", "note": "It's rough in HSE06, for a reason that its own record gives.", "r²SCAN": 13.1, "HSE06": 13.7, "PBEsol": 13.3}], "agreement": {"margin": 1.0, "all methods": {"on_each_member's_sign": {"agree": 3, "disagree": 0}, "on_each_pair's_order": {"agree": 3, "disagree": 0}}, "HSE06 against r²SCAN": {"on_each_member's_sign": {"agree": 3, "disagree": 0}, "on_each_pair's_order": {"agree": 3, "disagree": 0}, "mean_difference": 0.533, "mean_absolute_difference_as_percent_of_the_mean_size": 6.2, "mean_absolute_difference_in_changes_between_members_as_percent_of_their_mean_size": 11.5}, "PBEsol against r²SCAN": {"on_each_member's_sign": {"agree": 3, "disagree": 0}, "on_each_pair's_order": {"agree": 3, "disagree": 0}, "mean_difference": 0.1, "mean_absolute_difference_as_percent_of_the_mean_size": 1.9, "mean_absolute_difference_in_changes_between_members_as_percent_of_their_mean_size": 3.4}}}]}